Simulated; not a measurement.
{"formula": "La2Ni4PtAs3", "space_group": "P-4m2", "property": "orbital make-up of the electronic states", "method": {"name": "r²SCAN, with Löwdin's projections of the states", "program": "our DFT code", "known_error": "In our tests on 61 crystals, our DFT code and VASP agreed within 0.05 eV on a centre and 1 point on a share nine times in ten, but another choice of orbitals often changes a share by 10 to 60% of itself, and typically moves a centre by 0.1 eV, or by 0.3 for an early metal's d and 0.7 for a metal's p."}, "notes": ["Our DFT code projects the states on free atoms' orbitals, made orthogonal by Löwdin's method, and our own script averages over energy, so counts and shares are approximate.", "A shell's centre is the mean energy of the middle 80% of its filled states, over all its element's atoms, and its marks are the means around their 10% and 90% points. Its count includes its share of the bonds, so a formally empty shell has one too.", "Energies are from the Fermi level, and states are counted down to −12 eV, or −17 for La 5d, As 4s and As 4p. A shell may have gaps between its marks, so its centre is a mean and needn't be a level. Weight in a distant band can pull a mark far out, and the centre too.", "Densities of states are of both spins, and are converged to about 5%, except beside narrow peaks and in dips. Those at the Fermi level are averaged over about 0.1 eV, so beside a steep edge they take in its tail.", "The rest of the states lies in shells that aren't named, such as most elements' outer s, or in no orbital, as between the atoms. Most metals' empty p shells aren't projected on, so their neighbours' counts and shares take in part of that weight.", "The d shell of La is wide enough to take in part of the neighbours' states, so its weight in the filled states and at the Fermi level can be too high.", "The f shell of La is empty in the free atom, so its count is mixed in from other states, and its weight in the filled states and at the Fermi level depends much on the projection.", "These states are calculated without spin–orbit coupling, which would split Pt 5d."], "structure": {"cell": {"a": 4.201, "c": 9.682}, "sites": [["La", "2g", 0, 0.5, 0.248], ["Ni", "1a", 0, 0, 0], ["Ni", "1b", 0.5, 0.5, 0], ["Ni", "2g", 0, 0.5, 0.6324], ["Pt", "1c", 0.5, 0.5, 0.5], ["As", "1d", 0, 0, 0.5], ["As", "2g", 0, 0.5, 0.8754]], "relaxed_in": "r²SCAN", "starting_structure": "a calculated one from the Alexandria database"}, "values": {"filled_shells": {"La 5d": {"electrons_per_atom": 2.3, "centre_eV": -2.99, "lower_mark_eV": null, "upper_mark_eV": -0.4}, "La 4f": {"electrons_per_atom": 0.2, "centre_eV": -2.04, "lower_mark_eV": -4.9, "upper_mark_eV": -0.2}, "Ni 3d": {"electrons_per_atom": 8.9, "centre_eV": -1.83, "lower_mark_eV": -3.8, "upper_mark_eV": -0.6}, "Pt 5d": {"electrons_per_atom": 9.1, "centre_eV": -3.28, "lower_mark_eV": -4.9, "upper_mark_eV": -0.7}, "As 4s": {"electrons_per_atom": 1.6, "centre_eV": -11.75, "lower_mark_eV": -12.2, "upper_mark_eV": -8.0}, "As 4p": {"electrons_per_atom": 3.8, "centre_eV": -4.08, "lower_mark_eV": -5.9, "upper_mark_eV": -1.2}}, "states_at_the_fermi_level_per_eV_per_atom": 0.71, "mean_states_per_eV_per_atom_in_ranges_from_the_fermi_level": {"−1.5 to 0 eV": 1.2, "−0.3 to 0 eV": 0.92, "0 to 0.3 eV": 0.52, "0 to 1.5 eV": 0.42}, "shares_at_the_fermi_level_percent": {"Ni 3d": 49, "As 4p": 18, "La 5d": 15, "Pt 5d": 9, "La 4f": 3, "As 4s": 1, "the rest": 6}, "states_at_the_fermi_level_per_eV_per_atom_of_its_element": {"La 5d": 0.52, "La 4f": 0.1, "Ni 3d": 0.87, "Pt 5d": 0.61, "As 4s": 0.025, "As 4p": 0.42}}, "ground_state": {"method": "r²SCAN", "program": "our DFT code", "energy_above_hull_meV_per_atom": 79, "magnetic_order": "none"}, "notes_on_the_results": {"notes": ["Part of La 5d lies far down, among the s bands, which pull its lower mark down to −8.7 eV, so that isn't given as a value.", "Within 1.5 eV of the Fermi level the density of states, per eV and atom and averaged over about 0.1 eV, is highest (2.22) at the lower end of that range. Within 1.5 eV of the Fermi level it is lowest (0.29) at the upper end of that range."]}, "run_times": {"this_property": ["Our DFT code, r²SCAN single point with density of states (10 atoms, 324 k-points, 1,792-point k-mesh for the density of states): 40 s on 16 vCPUs (AMD EPYC)."]}}